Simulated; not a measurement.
{"formula": "CaIr2O6", "space_group": "Pnma", "property": "a calculation that gave no result", "of": {"calculation": "the electrons' response", "settings": {"functional": "hse06"}}, "method": {"name": "the electrons' response in HSE06, for the crystal as relaxed in r²SCAN", "program": "our DFT code"}, "notes": ["The remaining notes are on the crystal's structure and ground state.", "Without a U, r²SCAN can turn an insulating oxide or halide with moments into a metal.", "The magnetic orders were compared without spin–orbit coupling, which is strong on Ir, and can change which is lowest.", "r²SCAN can give a metal moments that are too large, or that the real one lacks, and can choose the wrong order."], "caution": "The crystal's structure or ground state is in some doubt; see the notes after the results.", "structure": {"cell": {"a": 10.926, "b": 7.276, "c": 5.285}, "sites": [["Ca", "4c", 0.0454, 0.25, 0.0398], ["Ir", "8d", 0.1386, 0.5013, 0.5593], ["O", "4c", 0.1461, 0.25, 0.4345], ["O", "4c", 0.3738, 0.25, 0.1861], ["O", "8d", 0.0237, 0.5428, 0.2731], ["O", "8d", 0.2143, 0.0653, 0.8777]], "relaxed_in": "r²SCAN", "starting_structure": "a guess, made by putting other elements into another crystal's structure, and relaxing or resizing it with learned potentials"}, "ground_state": {"method": "r²SCAN", "program": "our DFT code", "energy_above_hull_meV_per_atom": 4, "magnetic_order": "antiferromagnetic"}, "notes_on_the_results": {"notes": ["The electrons, or their response, did not reach self-consistency.", "The remaining notes are on the crystal's structure and ground state.", "An estimate puts this formula's other structure higher. It rests on a stored DFT result in VASP's r²SCAN, shifted by a fit to the scale of our DFT code's r²SCAN. Only the shift depends on a structure that a learned potential relaxed.", "By the formula's charges, its Ir has four 5d electrons, and in an octahedron spin–orbit coupling usually leaves such an ion with no moment (J = 0). So the real crystal may well have no moments on Ir, and no order of them. In our tests K₂OsBr₆ and Ba₂YIrO₆ kept their moments even with the coupling, though both are really non-magnetic (Warzanowski et al., doi:10.1103/PhysRevB.108.125120, 2023; and Hammerath et al., arXiv:1707.06027, 2017).", "Spin–orbit coupling takes the ground state's largest spin moment from 0.58 to 0.34 μB."]}, "run_times": {"this_calculation": ["Our DFT code, HSE06 single point (36 atoms, 16 k-points, spin-polarised): 3.4 min on 16 vCPUs (Intel Xeon).", "Our DFT code, HSE06 DFPT permittivity and Born charges with their ground state, stopped by an error, 2 runs (36 atoms, 16 k-points, spin-polarised): 39 to 51 min each on 32 vCPUs (Intel Xeon).", "Together these used 49 vCPU-hours."]}}